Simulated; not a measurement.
{"formula": "LaGaBi2", "space_group": "P4/mmm", "property": "orbital make-up of the electronic states", "method": {"name": "r²SCAN+rVV10, with Löwdin's projections of the states", "program": "our DFT code", "known_error": "In our tests on 61 crystals, our DFT code and VASP agreed within 0.05 eV on a centre and 1 point on a share nine times in ten, but another choice of orbitals often changes a share by 10 to 60% of itself, and typically moves a centre by 0.1 eV, or by 0.3 for an early metal's d and 0.7 for a metal's p."}, "notes": ["Our DFT code projects the states on free atoms' orbitals, made orthogonal by Löwdin's method, and our own script averages over energy, so counts and shares are approximate.", "A shell's centre is the mean energy of the middle 80% of its filled states, over all its element's atoms, and its marks are the means around their 10% and 90% points. Its count includes its share of the bonds, so a formally empty shell has one too.", "Energies are from the Fermi level, and states are counted down to −12 eV, or −17 for La 5d, Ga 4s, Ga 4p, Bi 6s and Bi 6p. A shell may have gaps between its marks, so its centre is a mean and needn't be a level. Weight in a distant band can pull a mark far out, and the centre too.", "Densities of states are of both spins, and are converged to about 5%, except beside narrow peaks and in dips. Those at the Fermi level are averaged over about 0.1 eV, so beside a steep edge they take in its tail.", "The rest of the states lies in shells that aren't named, such as most elements' outer s, or in no orbital, as between the atoms. Most metals' empty p shells aren't projected on, so their neighbours' counts and shares take in part of that weight.", "The d shell of La is wide enough to take in part of the neighbours' states, so its weight in the filled states and at the Fermi level can be too high.", "The f shell of La is empty in the free atom, so its count is mixed in from other states, and its weight in the filled states and at the Fermi level depends much on the projection.", "These states are calculated without spin–orbit coupling, which would split Bi 6p."], "caution": "The crystal's structure or ground state is in some doubt; see the notes after the results.", "structure": {"cell": {"a": 4.854, "c": 4.767}, "sites": [["La", "1a", 0, 0, 0], ["Ga", "1c", 0.5, 0.5, 0], ["Bi", "2e", 0, 0.5, 0.5]], "relaxed_in": "r²SCAN+rVV10", "starting_structure": "a calculated one from the Alexandria database"}, "values": {"filled_shells": {"La 5d": {"electrons_per_atom": 2.2, "centre_eV": null, "lower_mark_eV": null, "upper_mark_eV": -0.6}, "La 4f": {"electrons_per_atom": 0.2, "centre_eV": -1.26, "lower_mark_eV": -4.2, "upper_mark_eV": -0.1}, "Ga 4s": {"electrons_per_atom": 1.5, "centre_eV": -5.53, "lower_mark_eV": -6.9, "upper_mark_eV": -1.4}, "Ga 4p": {"electrons_per_atom": 1.7, "centre_eV": null, "lower_mark_eV": null, "upper_mark_eV": -0.6}, "Bi 6s": {"electrons_per_atom": 1.7, "centre_eV": -11.02, "lower_mark_eV": -12.2, "upper_mark_eV": -6.6}, "Bi 6p": {"electrons_per_atom": 3.1, "centre_eV": -2.76, "lower_mark_eV": -5.7, "upper_mark_eV": -0.7}}, "states_at_the_fermi_level_per_eV_per_atom": 0.56, "mean_states_per_eV_per_atom_in_ranges_from_the_fermi_level": {"−1.5 to 0 eV": 0.49, "−0.3 to 0 eV": 0.51, "0 to 0.3 eV": 0.62, "0 to 1.5 eV": 0.59}, "shares_at_the_fermi_level_percent": {"Bi 6p": 38, "La 5d": 22, "Ga 4p": 19, "La 4f": 8, "Ga 4s": 4, "Bi 6s": 4, "the rest": 4}, "states_at_the_fermi_level_per_eV_per_atom_of_its_element": {"La 5d": 0.5, "La 4f": 0.19, "Ga 4s": 0.1, "Ga 4p": 0.43, "Bi 6s": 0.047, "Bi 6p": 0.43}}, "ground_state": {"method": "r²SCAN+rVV10", "program": "our DFT code", "energy_above_hull_meV_per_atom": 125, "magnetic_order": "none"}, "notes_on_the_results": {"notes": ["Part of La 5d lies far down, among the s bands, which pull its lower mark down to −8.9 eV, and can pull its centre too, which comes out at −2.91 eV, so neither is given as a value.", "Part of Ga 4p lies far down, among the s bands, which pull its lower mark down to −9.3 eV, and can pull its centre too, which comes out at −2.87 eV, so neither is given as a value.", "Within 1.5 eV of the Fermi level the density of states, per eV and atom and averaged over about 0.1 eV, is highest (0.69) at the upper end of that range. Within 1.5 eV of the Fermi level it is lowest (0.41) at −0.45 eV.", "The remaining notes are on the crystal's structure and ground state.", "The crystal lies 125 meV per atom above another structure of this formula, a measured one (COD 4313218) in space group P6/mmm."]}, "run_times": {"this_property": ["Our DFT code, r²SCAN+rVV10 single point with density of states (4 atoms, 8×8×8 k-mesh, 14×14×14 k-mesh for the density of states): 24 s on 4 vCPUs (AMD EPYC)."]}}